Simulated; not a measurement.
{"formula": "Ni5InSb", "space_group": "P4/mmm", "property": "orbital make-up of the electronic states", "method": {"name": "r²SCAN, with Löwdin's projections of the states", "program": "our DFT code", "known_error": "In our tests on 61 crystals, our DFT code and VASP agreed within 0.05 eV on a centre and 1 point on a share nine times in ten, but another choice of orbitals often changes a share by 10 to 60% of itself, and typically moves a centre by 0.1 eV, or by 0.3 for an early metal's d and 0.7 for a metal's p."}, "notes": ["Our DFT code projects the states on free atoms' orbitals, made orthogonal by Löwdin's method, and our own script averages over energy, so counts and shares are approximate.", "A shell's centre is the mean energy of the middle 80% of its filled states, over all its element's atoms, and its marks are the means around their 10% and 90% points. Its count includes its share of the bonds, so a formally empty shell has one too.", "Energies are from the Fermi level, and states are counted down to −12 eV, or −17 for In 5s, In 5p, Sb 5s and Sb 5p. A shell may have gaps between its marks, so its centre is a mean and needn't be a level. Weight in a distant band can pull a mark far out, and the centre too.", "Densities of states are of both spins, and are converged to about 5%, except beside narrow peaks and in dips. Those at the Fermi level are averaged over about 0.1 eV, so beside a steep edge they take in its tail.", "The rest of the states lies in shells that aren't named, such as most elements' outer s, or in no orbital, as between the atoms. Most metals' empty p shells aren't projected on, so their neighbours' counts and shares take in part of that weight.", "These states are calculated without spin–orbit coupling, which would split In 5p and Sb 5p."], "structure": {"cell": {"a": 3.732, "c": 6.987}, "sites": [["Ni", "1a", 0, 0, 0], ["Ni", "4i", 0, 0.5, 0.2589], ["In", "1c", 0.5, 0.5, 0], ["Sb", "1b", 0, 0, 0.5]], "relaxed_in": "r²SCAN", "starting_structure": "a calculated one from the Open Quantum Materials Database"}, "values": {"filled_shells": {"Ni 3d": {"electrons_per_atom": 8.9, "centre_eV": -1.67, "lower_mark_eV": -3.2, "upper_mark_eV": -0.6}, "In 5s": {"electrons_per_atom": 1.3, "centre_eV": -6.85, "lower_mark_eV": -8.8, "upper_mark_eV": -2.6}, "In 5p": {"electrons_per_atom": 2.5, "centre_eV": -3.89, "lower_mark_eV": -6.9, "upper_mark_eV": -1.7}, "Sb 5s": {"electrons_per_atom": 1.6, "centre_eV": -10.46, "lower_mark_eV": -11.6, "upper_mark_eV": -5.7}, "Sb 5p": {"electrons_per_atom": 3.7, "centre_eV": -4.23, "lower_mark_eV": -6.1, "upper_mark_eV": -1.4}}, "states_at_the_fermi_level_per_eV_per_atom": 0.28, "mean_states_per_eV_per_atom_in_ranges_from_the_fermi_level": {"−1.5 to 0 eV": 2.17, "−0.3 to 0 eV": 0.59, "0 to 0.3 eV": 0.26, "0 to 1.5 eV": 0.44}, "shares_at_the_fermi_level_percent": {"Ni 3d": 73, "Sb 5p": 10, "In 5p": 7, "In 5s": 2, "Sb 5s": 1, "the rest": 6}, "states_at_the_fermi_level_per_eV_per_atom_of_its_element": {"Ni 3d": 0.29, "In 5s": 0.045, "In 5p": 0.15, "Sb 5s": 0.013, "Sb 5p": 0.2}}, "ground_state": {"method": "r²SCAN", "program": "our DFT code", "energy_above_hull_meV_per_atom": 94, "magnetic_order": "none"}, "notes_on_the_results": {"notes": ["Within 1.5 eV of the Fermi level the density of states, per eV and atom and averaged over about 0.1 eV, is highest (4.00) at −1.05 eV. It stays above half of that from −1.83 to −0.68 eV, which reaches beyond those 1.5 eV. Within 1.5 eV of the Fermi level it is lowest (0.24) at +0.10 eV."]}, "run_times": {"this_property": ["Our DFT code, r²SCAN single point with density of states (7 atoms, 500 k-points, 3,240-point k-mesh for the density of states): 40 s on 4 vCPUs (AMD EPYC)."]}}